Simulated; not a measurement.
{"molecule": "B(OMe)", "what": "How methoxoboron ionises, takes up an electron and breaks into ions, in the gas", "formula": "CH3BO", "ligands": {"OMe": "methoxo"}, "about": "Each species is calculated as one molecule in vacuum, in its lowest form found. Molecules are chosen to fill series, and some have never been made.", "series": ["The ions of M(OMe), in the gas", "The ions of BX, in the gas", "The ions of BHₙ(OMe), in the gas", "The ions of BMeₙ(OMe), in the gas", "The ions of BClₙ(OMe), in the gas", "The ions of B(OMe)ₙ, in the gas", "Ions by the loss of OMe from M(OMe), in the gas", "Ions by the loss of X from BX, in the gas", "Ions by the loss of OMe from BHₙ(OMe), in the gas", "Ions by the loss of OMe from BMeₙ(OMe), in the gas", "Ions by the loss of OMe from BClₙ(OMe), in the gas", "Ions by the loss of OMe from B(OMe)ₙ, in the gas"], "method": {"program": "PySCF 2.15.1, with density fitting. Our own code converges most of its orbitals, by direct minimisation, moves the atoms, and does some of its sums in a faster order.", "structures": "Relaxed in ωB97X-D3(BJ) and def2-TZVP (def2-SVP on C and H past 12 atoms), with core potentials beyond Kr, and with diffuse s and p functions for an anion. Differences of its forces gave the harmonic vibrations. Hirshfeld's charges and spins rest on spherical, spin-restricted Hartree–Fock atoms in their ground configurations, with fractional fillings.", "search": "A neutral's shapes, conformers and spins were searched with the learned potential OrbMol-v2, and then with DFT. Each ion was relaxed in its likely spins, first in def2-SVP, from the neutral's structure, from forms that the potential proposed and, with up to 8 atoms, from stretched and bent ones. It's the lowest form that any start reached, even if its bonds changed. Other isomers weren't searched for, and may lie lower.", "energies": "Differences of single points on those structures, with all electrons and scalar relativity (X2C), in x2c-TZVPPall with diffuse s, p and d functions (on H, x2c-TZVPall with a diffuse s). Each electronic state is the lowest found in ωB97X-D3(BJ), and the other methods start from it. Open shells are unrestricted, and so is a singlet where that was found to lower it. The main method is ωB97M-V, whose VV10 term is added after convergence, and B2GP-PLYP is a double hybrid. Each species has the spin that is lowest in ωB97M-V, unless all three other functionals put another lower. PBE0, and r²SCAN more so, tend to spread a hole or an extra electron too widely, which makes such ions too stable. An anion counts only if it holds its electron, in ωB97M-V and at its own structure, since the energy of one that doesn't depends on the basis.", "CCSD(T)": "On BHandHLYP's determinant of the same state, in x2c-QZVPPall with diffuse s to f functions (on H, x2c-TZVPPall with diffuse s and p). The empty orbitals are cut to the natural ones with fillings over about 10⁻⁴, and MP2 adds the rest. The valence is correlated, with the outer core of groups 1 to 12 and the filled d shell of groups 13 and 14. It isn't extrapolated to a complete basis.", "shared_terms": "Every method's value includes the same spin–orbit shift, from two-component X2C with Boettger's screening, in a split-valence basis, with 30% exact and 70% non-collinear Slater exchange, whose spin part is scaled where a transition metal's spin would otherwise change. In tests that scaling itself lowered a state by up to 0.14 eV (2% of an ionisation energy), and which states had it isn't recorded. The shift can also miss much of a degenerate level's lowering, which matters most in small radicals of heavy metals. Adiabatic values and thresholds are for 0 K, with the same unscaled zero-point energies. Vertical ones have none. An affinity is positive where the anion lies below the neutral.", "neutrals_whose_search_was_refined_in_PBE0-D3(BJ)_in_dft": ["OCH3"]}, "checks_against_measurements": ["On 58 measured vertical ionisation energies of main-group molecules (all closed-shell, and mostly halides, hydrides and organics), ωB97M-V is off by a mean of 0.14 eV (1.3%), which passes the limit of 3% that was set beforehand, as do its trends. It had no case like this one, so this counts as unchecked.", "On 34 measured adiabatic ionisation energies of main-group molecules (mostly small hydrides, halides and alkyls, and none of Ga, In, Sn or Zn), ωB97M-V is off by a mean of 0.16 eV (1.6%), which passes the limit of 3% that was set beforehand, as do its trends. It had no case like this one, so this counts as unchecked.", "On 16 measured thresholds of dissociative ionisation (of halomethanes, three hydrides and three carbonyls), ωB97M-V is off by a mean of 0.25 eV (2.1%), which passes the limit of 3% that was set beforehand, as do its trends. It had no case like this one, so this counts as unchecked.", "Vertical affinities and the other thresholds have no check of their own."], "check_of_the_search": "120 of these molecules, of up to 25 atoms, were drawn at random and calculated again from other starts, with twice the search. Of 63 main-group ones, 59 kept their ionisation energies and adiabatic affinity within 0.05 eV (about 0.5% of an ionisation energy), and in 1 a value changed by over 0.2 eV or only one search found the ion. Of 57 with a transition metal, 54 kept their ionisation energies and adiabatic affinity within 0.05 eV (about 0.5% of an ionisation energy), and in none a value changed by over 0.2 eV or only one search found the ion.", "check_in_a_second_code": "Psi4 1.11 repeated ωB97M-V's single points for 56 small molecules drawn at random, from its own first guess and with no search for the electronic state. Of 99 adiabatic ionisation energies and affinities, 88 agree within 0.02 eV (about 0.2% of an ionisation energy, or 1% of an affinity), and 9 differ by over 0.1 eV. In 8 of those Psi4's total energies are the higher, as they would be if it stopped in a higher state. The median difference is 0.3 meV. ", "ionisation": {"vertical_ionisation_energy": {"eV": {"ωB97M-V": 9.39, "PBE0-D3(BJ)": 9.13, "r²SCAN-D4": 8.99, "B2GP-PLYP-D3(BJ)": 9.15, "CCSD(T)": 9.36}, "agreement": "They agree on its sign, and span 0.40 eV (4% of ωB97M-V's).", "of_which_eV": {"spin–orbit": 0.0}}, "adiabatic_ionisation_energy": {"eV": {"ωB97M-V": 9.06, "PBE0-D3(BJ)": 8.82, "r²SCAN-D4": 8.68, "B2GP-PLYP-D3(BJ)": 8.82, "CCSD(T)": 9.05}, "agreement": "They agree on its sign, and span 0.38 eV (4% of ωB97M-V's).", "of_which_eV": {"zero-point": 0.02, "spin–orbit": 0.0}}, "the_ion's_relaxation_from_the_neutral's_structure_in_ωB97M-V_eV": -0.35, "the_orbital_that_is_emptied_in_ωB97M-V": {"percent_on": {"B 2s": 67, "B 2p": 22}, "rms_radius_Å": 1.2, "without_that_electron_it_is_a": "doublet"}}, "attachment": {"notes": ["At the neutral's structure, B(OMe)⁻ isn't bound in these calculations, so no vertical affinity is given.", "No form of B(OMe)⁻ was found that holds its electron and lies less than 1 eV above B(OMe), in ωB97X-D3(BJ) and without zero-point energy.", "With its dipole of 4.0 D in ωB97M-V, the neutral may hold an electron very weakly at its own structure, farther out than these bases reach."]}, "breaking": {"a_threshold_is": "The least energy that an electron has to bring, for two parts at rest in their lowest forms. An ion can appear later than that, since no barrier or rate of breaking is calculated, and attachment happens only at the molecule's resonances, which aren't calculated either. A negative threshold means that the step gives out energy. To break a bond into neutrals or an ion pair, an electron usually has to excite the molecule first, which can take several eV more than the energy given. Only the breaks that are listed were calculated, and another, such as one within a ligand or the loss of H2 or HX, may need less.", "breaks": [{"parts": [{"species": "B", "name": "boron atom", "spins": {"B": "doublet", "B⁺": "singlet", "B⁻": "triplet"}, "in_ωB97M-V_eV": {"adiabatic ionisation energy": 8.25, "adiabatic electron affinity": 0.32}}, {"species": "OCH3", "name": "methoxy radical", "spins": {"OCH3": "doublet", "OCH3⁺": "singlet", "OCH3⁻": "singlet"}, "in_ωB97M-V_eV": {"adiabatic ionisation energy, to OCH3⁺ (rearranged)": 7.17, "adiabatic electron affinity": 1.46}, "notes": ["OCH3⁺ has 1 stretched or broken C–H bond (1.89 Å) and 1 new O–H contact at a bonding distance (0.98 Å).", "In the search's def2-SVP, the lowest form with the neutral's bonds is a triplet 3.5 eV higher, which may not be a minimum."]}], "thresholds": [{"bond dissociation energy at 0 K": "B(OMe) → B + OCH3", "eV": {"ωB97M-V": 6.31, "PBE0-D3(BJ)": 6.1, "r²SCAN-D4": 6.04, "B2GP-PLYP-D3(BJ)": 6.22, "CCSD(T)": 6.21}, "agreement": "They agree on its sign, and span 0.27 eV (4% of ωB97M-V's).", "of_which_eV": {"zero-point": -0.18, "spin–orbit": 0.0}}, {"dissociative ionisation": "e⁻ + B(OMe) → B⁺ + OCH3 + 2 e⁻", "eV": {"ωB97M-V": 14.56, "PBE0-D3(BJ)": 14.75, "r²SCAN-D4": 14.81, "B2GP-PLYP-D3(BJ)": 14.68, "CCSD(T)": 14.44}, "agreement": "They agree on its sign, and span 0.37 eV (3% of ωB97M-V's).", "of_which_eV": {"zero-point": -0.18, "spin–orbit": 0.0}, "dissociation_energy_of_B(OMe)⁺_into_these_in_ωB97M-V_eV": 5.5}, {"dissociative ionisation": "e⁻ + B(OMe) → B + OCH3⁺ (rearranged) + 2 e⁻", "eV": {"ωB97M-V": 13.48, "PBE0-D3(BJ)": 13.47, "r²SCAN-D4": 13.48, "B2GP-PLYP-D3(BJ)": 13.39, "CCSD(T)": 13.35}, "agreement": "They agree on its sign, and span 0.13 eV (1% of ωB97M-V's).", "of_which_eV": {"zero-point": -0.07, "spin–orbit": 0.0}, "dissociation_energy_of_B(OMe)⁺_into_these_in_ωB97M-V_eV": 4.43}, {"dissociative attachment": "e⁻ + B(OMe) → B⁻ + OCH3", "eV": {"ωB97M-V": 5.99, "PBE0-D3(BJ)": 5.64, "r²SCAN-D4": 5.47, "B2GP-PLYP-D3(BJ)": 6.0, "CCSD(T)": 5.95}, "agreement": "They agree on its sign, and span 0.53 eV (9% of ωB97M-V's).", "of_which_eV": {"zero-point": -0.18, "spin–orbit": 0.0}}, {"dissociative attachment": "e⁻ + B(OMe) → B + OCH3⁻", "eV": {"ωB97M-V": 4.85, "PBE0-D3(BJ)": 4.73, "r²SCAN-D4": 4.66, "B2GP-PLYP-D3(BJ)": 4.72, "CCSD(T)": 4.67}, "agreement": "They agree on its sign, and span 0.19 eV (4% of ωB97M-V's).", "of_which_eV": {"zero-point": -0.21, "spin–orbit": 0.0}}, {"ion pair": "e⁻ + B(OMe) → B⁺ + OCH3⁻ + e⁻", "eV": {"ωB97M-V": 13.09, "PBE0-D3(BJ)": 13.37, "r²SCAN-D4": 13.42, "B2GP-PLYP-D3(BJ)": 13.18, "CCSD(T)": 12.9}, "agreement": "They agree on its sign, and span 0.52 eV (4% of ωB97M-V's).", "of_which_eV": {"zero-point": -0.21, "spin–orbit": 0.0}}]}], "notes": ["In ωB97M-V the lowest dissociative ionisation here is e⁻ + B(OMe) → B + OCH3⁺ (rearranged) + 2 e⁻, at 13.48 eV. It's the lowest in the other methods too.", "Of the thresholds given, the lowest whose ion keeps its own bonds is e⁻ + B(OMe) → B⁺ + OCH3 + 2 e⁻, at 14.56 eV.", "In ωB97M-V the lowest dissociative attachment here is e⁻ + B(OMe) → B + OCH3⁻, at 4.85 eV. It's the lowest in the other methods too."]}, "structures": [{"species": "B(OMe)", "spin": "singlet", "spins_relaxed": ["singlet", "triplet"], "starts_relaxed": {"by the learned potential": 30, "by DFT": 6}, "in_ωB97X-D3(BJ)": {"parts": [{"part": "B", "count": 1, "Hirshfeld_charge_e": -0.03}, {"part": "OMe", "count": 1, "distances_Å": {"B–O": 1.286}, "Hirshfeld_charge_e": 0.03}], "zero_point_energy_eV": 1.181, "harmonic_wavenumbers_cm⁻¹": "62 166 944 1185 1190 1444 1503 1510 1588 3093 3187 3187", "atoms_Å": "B 0.000 0.000 0.000; C 1.708 -1.853 0.425; O 0.919 -0.674 0.596; H 2.757 -1.565 0.471; H 1.473 -2.538 1.238; H 1.484 -2.315 -0.535"}}, {"species": "B(OMe)⁺", "spin": "doublet", "⟨S²⟩_in_ωB97M-V": 0.76, "starts_relaxed": {"by the learned potential": 14, "by DFT": 3}, "in_ωB97X-D3(BJ)": {"parts": [{"part": "B", "count": 1, "Hirshfeld_charge_e": 0.67, "Hirshfeld_spin": 0.99}, {"part": "OMe", "count": 1, "distances_Å": {"B–O": 1.212}, "Hirshfeld_charge_e": 0.33, "Hirshfeld_spin": 0.01}], "zero_point_energy_eV": 1.205, "harmonic_wavenumbers_cm⁻¹": "174 181 749 1177 1178 1455 1477 1477 1959 3120 3248 3248", "atoms_Å": "B 0.000 0.000 0.000; C 1.871 -1.813 0.679; O 0.842 -0.815 0.308; H 2.818 -1.283 0.644; H 1.607 -2.148 1.678; H 1.796 -2.600 -0.067"}}], "run_times": ["search over shapes, conformers and spins, with the learned potential OrbMol-v2 (6 atoms): 13 s on 4 vCPUs (AMD EPYC).", "ωB97X-D3(BJ) relaxations of a neutral species, with its vibrations, and its single points in four functionals and with spin–orbit coupling, and its ions at that structure, its Hartree–Fock orbitals and its dipole in small fields, in PySCF, 3 runs (1 to 6 atoms): 18 to 178 s each on 4 vCPUs (AMD EPYC).", "CCSD(T) in a quadruple-zeta basis, in PySCF, 8 runs (1 to 6 atoms): 6 to 37 s each on 4 vCPUs (AMD EPYC).", "search over the ions' shapes, conformers and spins, with the learned potential OrbMol-v2, 2 runs (5 to 6 atoms): 22 to 34 s each on 4 vCPUs (AMD EPYC).", "ωB97X-D3(BJ) relaxations of a cation, with its vibrations, and its single points in four functionals and with spin–orbit coupling, in PySCF, 3 runs (1 to 6 atoms): 7 to 107 s each on 4 vCPUs (AMD EPYC).", "ωB97X-D3(BJ) relaxations of an anion, in PySCF (6 atoms): 101 s on 4 vCPUs (AMD EPYC).", "ωB97X-D3(BJ) relaxations of an anion, with its vibrations, and its single points in four functionals and with spin–orbit coupling, in PySCF, 2 runs (1 to 5 atoms): 12 to 70 s each on 4 vCPUs (AMD EPYC)."]}